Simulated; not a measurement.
{"formula": "C16H40CuN14", "space_group": "I4/m", "property": "refractive index and optical absorption", "method": {"name": "r²SCAN+rVV10 by independent particles, moved to HSE06's gap, without excitons, local fields, phonons or spin–orbit coupling", "program": "dft", "known_error": "We have no test on magnets, and in our tests on 54 other crystals with direct gaps over 1.2 eV, it missed the refractive index measured below the gap by 3% on average."}, "notes": ["In a magnet one shift for all transitions is crude, and those within an ion's own shell, which colour many such crystals, are missing. Local fields, which are strong in a molecule or a molecular ion, would lower the index most along its bonds, and can halve the birefringence.", "The onsets share the error of HSE06's gap. In our tests on 44 magnetic insulators of 3d metals, HSE06 missed the measured gap, mostly an edge of absorption, by 0.7 eV on average, and was usually too wide.", "Coordinates of k are in the reciprocal axes of the conventional cell.", "The remaining notes are on the crystal's structure and ground state.", "r²SCAN makes azides too stable beside N₂. So an azide can seem stable though the real one would release energy by giving off N₂.", "Without a U, the gap in r²SCAN+rVV10 of a compound with moments on an open d shell can be several times too narrow.", "r²SCAN+rVV10 can choose the wrong magnetic order, or give one to a crystal that really has none."], "caution": "Some of these results are doubtful; see the notes after them.", "structure": {"cell": {"a": 10.243, "c": 11.731}, "sites": [["Cu", "2a", 0, 0, 0], ["C", "16i", 0.031, 0.3862, 0.328], ["C", "16i", 0.0622, 0.2593, 0.2683], ["N", "4d", 0, 0.5, 0.25], ["N", "8h", 0.0703, 0.8209, 0], ["N", "8h", 0.1845, 0.7979, 0], ["N", "8h", 0.2307, 0.294, 0], ["H", "16i", 0.019, 0.778, 0.2179], ["H", "16i", 0.0536, 0.6253, 0.3835], ["H", "16i", 0.0849, 0.1879, 0.3344], ["H", "16i", 0.081, 0.6126, 0.1196], ["H", "16i", 0.1471, 0.2674, 0.2126]], "relaxed_in": "r²SCAN+rVV10", "starting_structure": "a measured one from the Crystallography Open Database"}, "values": {"refractive_index_at_long_wavelengths": 1.67, "electronic_permittivity": 2.79, "refractive_index_at_589_nm": 1.71, "refractive_index_at_589_nm_by_polarisation": {"across c": 1.8, "along c": 1.51}, "birefringence_at_long_wavelengths": 0.246, "birefringence_at_589_nm": 0.291, "abbe_number": 19, "onset_of_direct_absorption_at_1_per_μm_eV": 3.75, "onset_above_band_gap_eV": 1.1, "onset_of_direct_absorption_at_10_per_μm_eV": 3.78, "direct_absorption_at_589_nm_per_μm": 0, "efficiency_of_an_ideal_solar_cell_0.5_μm_thick_by_direct_absorption_percent": 0.4}, "ground_state": {"method": "r²SCAN+rVV10", "program": "dft", "energy_above_hull_meV_per_atom": 238, "magnetic_order": "ferromagnetic", "kind_of_order_is_decided_in_this_method": false}, "notes_on_the_results": {"notes": ["Every transition is moved up by 1.44 eV, which makes the least direct gap 3.22 eV, as in HSE06. The band gap in HSE06 is 2.65 eV, and without a phonon or the flip of a spin nothing is absorbed between the two.", "The transition across r²SCAN+rVV10's least direct gap, at the zone-boundary point k = (0.5, 0.5, 0), is forbidden or nearly so: its Kane energy 2|p|²/m is under 0.01 eV. The first transition at that point whose mean Kane energy is 1 eV or more lies 0.62 eV higher.", "Direct absorption that is under 1 per μm, but can still matter in a thick piece, begins at the least direct gap of 3.22 eV.", "Some polarisation reaches 1 per μm at 3.75 eV, but from 4.03 to 5.79 eV none does, and only at 6.67 eV do they all. By axis, it is first reached at 3.75 eV across c and 6.67 eV along c. In between, the strongest absorption falls back to 0.00 per μm, at 4.47 eV.", "Up to 10 eV, the mean ε₂, smoothed by 0.1 eV, has 5 peaks, of which the lowest in energy and the most prominent are 3.6 at 3.8 eV, 2.9 at 6.1 eV, 2.9 at 6.7 eV and 2.7 at 7.9 eV.", "Sunlight (AM1.5G) offers 4.5 mA/cm² above the band gap of 2.65 eV, of which a film 500 nm thick on a mirror, with no reflection at its front, absorbs 0.2 by direct transitions. With only the radiative loss of a perfect absorber with that gap, a film's efficiency would be 0.4%.", "A weaker band lies below the main absorption, and the onset at 1 per μm may be either's.", "The remaining notes are on the crystal's structure and ground state.", "Its volume ends 7% smaller than in the measured structure from which it began. The calculation leaves out thermal and zero-point expansion.", "The magnetic order is undecided, since the lowest states are too close to rank with confidence. The spins lie 9.3 Å or more apart and hardly couple, so they would be paramagnetic at all but the lowest temperatures."]}, "run_times": {"this_property": ["HSE06 single point with band energies (71 atoms, 16 k-points, bands at 2 k-points, spin-polarised): 50 s on 16 vCPUs (AMD EPYC).", "r²SCAN+rVV10 single point with independent-particle optics (71 atoms, 4×4×4 k-mesh, 255 bands, k·p interpolation between the k-points, spin-polarised): 67 s on 16 vCPUs (AMD EPYC).", "r²SCAN+rVV10 single point with independent-particle optics (71 atoms, 4×4×4 k-mesh, 1 k-point for the optics, 89 empty bands, spin-polarised): 74 s on 16 vCPUs (AMD EPYC).", "Together these used 51 vCPU-minutes."]}}